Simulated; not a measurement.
{"formula": "Nb4AuSnC2", "space_group": "P-6m2", "property": "Mössbauer parameters", "of": {"nucleus": "119Sn"}, "method": {"name": "r²SCAN", "program": "dft", "known_error": "In our tests its isomer shifts missed 27 measured ones by 0.12 mm/s on average, and its splittings were typically a quarter off, and too large for tin(II)."}, "notes": ["The parameters are for atoms at rest. Velocities are for the γ ray of 23.87 keV. The splitting has the sign of eQVzz, for the excited level's tabulated quadrupole moment Q of −132 mb (Stone, IAEA, INDC(NDS)-0833, 2021).", "The isomer shift is against CaSnO₃ or SnO₂, from the density at the nucleus by a straight line that is fitted to the measured shifts of 27 sites. How well it ranks similar crystals hasn't been tested.", "Spin–orbit coupling is left out, which can move the gradients at and beside Au and Sn. In our tests it moved some heavy elements' by next to nothing, and Bi's in Bi₂Se₃ by over half."], "structure": {"cell": {"a": 3.218, "c": 13.768}, "sites": [["Nb", "2g", 0, 0, 0.3298], ["Nb", "2h", "1/3", "2/3", 0.1614], ["Au", "1a", 0, 0, 0], ["Sn", "1d", "1/3", "2/3", 0.5], ["C", "2i", "2/3", "1/3", 0.2437]], "relaxed_in": "r²SCAN", "starting_structure": "a calculated one from the Open Quantum Materials Database"}, "values": {"sites": {"Sn": {"isomer_shift_mm_per_s": 2.0, "quadrupole_splitting_mm_per_s": 2.26, "Vzz_1e21_V_per_m2": -27.2, "asymmetry": 0, "Vzz_axis": "along c"}}}, "ground_state": {"method": "r²SCAN", "program": "dft", "energy_above_hull_meV_per_atom": 3, "magnetic_order": "none"}, "notes_on_the_results": {"notes": ["By Löwdin's projections, Sn's valence shell holds 1.37 s and 2.76 p electrons, of which the p orbital along the axis of Vzz holds 1.15 electrons, and the two across it 0.80 each on average. These counts move charge from anions to cations, so they compare only between sites with like neighbours, and to about 0.03 electron. In our tests such counts followed large changes of a gradient, but not always those of about 10%. In a few test crystals an s electron was worth about +3.6 mm/s of shift, and a p electron −0.4."]}, "run_times": {"this_property": ["r²SCAN single point with electric field gradients (8 atoms, 3,750 k-points): 18 s on 16 vCPUs (AMD EPYC).", "r²SCAN single point with electric field gradients (8 atoms, 2,000 k-points): 34 s on 4 vCPUs (AMD EPYC).", "r²SCAN single point (8 atoms, 900 k-points): 19 s on 4 vCPUs (AMD EPYC).", "Together these used 8.3 vCPU-minutes."]}}